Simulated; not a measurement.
{"formula": "Ta3O6N", "space_group": "Cm", "property": "point defect", "of": {"defect": "N vacancy", "site": ["N", "2a", 0.9438, 0, 0.7915]}, "method": {"name": "r²SCAN supercell at one k-point, searched from several starting structures in PBEsol, corrected for its size, and set against HSE06's band edges", "program": "VASP 6.6.1, with our DFT code for the band edges and the permittivity, and pydefect 0.10.1 for the correction", "known_error": "Seven anion vacancies' levels were 0.6 eV from measured ones on average; formation energies were 0.5 eV off for Schottky and Frenkel pairs, nearly all in halides, and a like calculation of neutral oxygen vacancies was 0.8 eV off."}, "notes": ["In such a compound of Ta, HSE06's gap may be too wide as well as too narrow, and the levels' depths err with it. The edges' error also passes into the formation energies of charged states, and of those with a shallow or localised carrier.", "The remaining notes are on the crystal's structure and ground state.", "The gap in r²SCAN is typically 20 to 30% too narrow, by our tests."], "caution": "Some of these results are doubtful; see the notes after them.", "values": {"host_band_gap_eV": 3.33, "stable_charges": [3, 2, 1, 0], "further_charges_may_be_stable": true, "transition_levels": [{"charges": "+3/+2", "above_valence_band_eV": 2.49, "below_conduction_band_eV": 0.83}, {"charges": "+2/+1", "above_valence_band_eV": 2.75, "below_conduction_band_eV": 0.58}, {"charges": "+1/0", "above_valence_band_eV": null, "below_conduction_band_eV": null}], "formation_energy_with_fermi_level_at_valence_band_top_eV": {"+3": -6.02, "+2": -3.53, "+1": -0.79, "0": null}, "formation_energy_with_fermi_level_in_mid_gap_eV": -1.04, "growth_for_these_energies": {"favours_the_defect": "most", "chemical_potentials_from_elements_at_0_K_eV": {"N": -1.45}, "in_equilibrium_with": ["the phases into which the crystal would decompose, in its place", "solid Ta₂O₅ (structure by analogy)", "solid TaON from the Materials Project", "solid TaN from the Materials Project"]}, "opposite_growth": {"chemical_potentials_from_elements_at_0_K_eV": {"N": -1.03}, "in_equilibrium_with": ["the phases into which the crystal would decompose, in its place", "N₂ gas at 1000 K and 1 bar"], "adds_to_formation_energy_eV": 0.42}, "unpaired_electrons": {"+3": 0, "+2": 1, "+1": 0}, "capture_of_a_carrier": {"charge_before": 2, "captures": "hole", "zero_phonon_line_eV": 2.49, "relaxation_energy_eV": 1.1, "mean_phonon_energy_meV": 54, "huang_rhys_factor": 20.4, "classical_barrier_to_nonradiative_capture_eV": 0.44, "emission_peak_if_radiative_eV": 1.4, "emission_width_at_300_K_eV": 0.65}}, "structure": {"cell": {"a": 20.724, "b": 3.855, "c": 11.924, "beta": 120}, "sites": [["Ta", "2a", 0, 0, 0], ["Ta", "2a", 0.0238, 0, 0.7457], ["Ta", "2a", 0.1027, 0, 0.3717], ["Ta", "2a", 0.2098, 0, 0.7411], ["Ta", "2a", 0.6284, 0, 0.0036], ["Ta", "2a", 0.7354, 0, 0.3705], ["Ta", "2a", 0.8113, 0, 0.0002], ["Ta", "2a", 0.8391, 0, 0.7391], ["Ta", "2a", 0.9199, 0, 0.373], ["O", "2a", 0.0184, 0, 0.3846], ["O", "2a", 0.0474, 0, 0.1844], ["O", "2a", 0.1269, 0, 0.7587], ["O", "2a", 0.1661, 0, 0.5629], ["O", "2a", 0.2104, 0, 0.37], ["O", "2a", 0.2946, 0, 0.9596], ["O", "2a", 0.3216, 0, 0.7477], ["O", "2a", 0.4187, 0, 0.3721], ["O", "2a", 0.5175, 0, 0.0019], ["O", "2a", 0.5477, 0, 0.7915], ["O", "2a", 0.6287, 0, 0.3742], ["O", "2a", 0.6715, 0, 0.1816], ["O", "2a", 0.7153, 0, 0.9959], ["O", "2a", 0.7904, 0, 0.559], ["O", "2a", 0.8199, 0, 0.3586], ["O", "2a", 0.8718, 0, 0.1776], ["O", "2a", 0.8957, 0, 0.9591], ["O", "2a", 0.9689, 0, 0.5671], ["N", "2a", 0.0923, 0, 0.969], ["N", "2a", 0.7481, 0, 0.7832], ["N", "2a", 0.9438, 0, 0.7915]], "relaxed_in": "r²SCAN", "starting_structure": "a calculated one from the Materials Project"}, "ground_state": {"method": "r²SCAN", "program": "our DFT code", "energy_above_hull_meV_per_atom": 9, "magnetic_order": "none"}, "notes_on_the_results": {"notes": ["By its imaginary polar vibration the perfect crystal would distort at 0 K, and these numbers are for the undistorted form.", "Charges from +3 to +1 were calculated, in a supercell of 90 atoms whose images lie 11.6 Å apart. There, at one mean-value k-point, away from Γ, VASP relaxed eight defect structures with PBEsol, and then, with r²SCAN, the best at each charge that the defect held. A relaxation stops, often at its first step in the second functional, once it is predicted to gain under 4 meV more in the first or 8 meV in the second, and that gain is counted. One that runs out of steps may have up to 50 meV left. The size correction (after Kumagai and Oba) uses a static permittivity taken as 28 to 167 by axis. In our DFT code's perturbation theory with r²SCAN a polar vibration is imaginary, at 35i cm⁻¹, so the crystal has no static permittivity of its own, and that vibration is taken as real and very soft. Of three sites it is on the one that is lowest at a charge of +3, by 1.22 and 1.45 eV in PBEsol. Its other charges were started only there, and on another site its levels may differ.", "Aligned by the mean electrostatic potential, HSE06's valence-band top lies 0.57 eV below r²SCAN's, and its conduction-band bottom 0.26 eV above r²SCAN's, whose gap is 2.50 eV with the supercell's settings. These values leave out spin–orbit coupling, which narrows the ground state's gap by 0.02 eV. Unless it is said below, a deep level stays put while those edges move, so its depth changes by that edge's shift.", "The level (+1/0) isn't settled: at a charge of 0, its electron might trap itself in so polar a crystal, and no distortion that would trap it was calculated. It isn't known whether the defect can turn negative.", "At a charge of +3, its 3 nearest Ta (at first 1.93 to 2.15 Å away) move about 0.3 Å outwards. At a charge of +2, with one unpaired electron and 47% of the atoms' spin on one Ta, its 3 nearest Ta (at first 1.93 to 2.15 Å away) move about 0.2 Å outwards. At a charge of +1, its 3 nearest Ta (at first 1.93 to 2.15 Å away) move about 0.05 Å outwards.", "These energies put the crystal 9 meV per atom above its competing phases of other formulas, which is within the functional's error, so it is taken as level with them, which narrows the chemical potentials' range or fixes them.", "At a charge of +2 the defect can capture a hole from the valence-band top, which frees 2.49 eV. The atoms then move, by 3.9 amu^½ Å in mass-weighted distance, and give 1.10 eV to phonons, so the emission peaks at 1.40 eV. Of that relaxation, 0.27 eV is the correction for the cell's size, mostly for the ions' polarisation beyond it. The motion and its forces are only those within the cell. By the forces that set off that motion, the phonons' mean energy is 54 meV, and so the Huang–Rhys factor is 20. That makes the band 0.57 eV wide at half its height in the cold, and 0.65 eV at 300 K. The two states' parabolas cross 0.44 eV up, which is the classical barrier to capture without light. Any error in HSE06's gap passes into these energies. Stiff modes rule the phonons' mean energy, so the Huang–Rhys factor is a lower bound. In our tests in GaN, this method's emission peaks were 0.15 to 0.9 eV too low.", "These further numbers aren't settled. With a calculated band mass of 0.85 free-electron masses, a hydrogen-like model would bind the electron at a charge of 0 by under 0.01 eV.", "These numbers aren't settled, and are only for information. With the Fermi level at the valence-band top, the formation energy came out at 2.54 eV or less at a charge of 0. A bound isn't a run's energy, but that of the next charge with a weakly bound carrier added.", "N₂ and O₂ are taken as no richer than at 1000 K and 1 bar, and all else is at 0 K. With the Fermi level less than 2.01 eV above the valence-band top its energy is below zero, so it would form until it had pushed the Fermi level back."]}, "run_times": {"this_property": ["Our DFT code, r²SCAN single point (30 atoms, 24 k-points): 28 s on 4 vCPUs (AMD EPYC).", "Our DFT code, HSE06 single point (30 atoms, 24 k-points): 4.0 min on 16 vCPUs (AMD EPYC).", "Our DFT code, r²SCAN single point with band energies (30 atoms, 48 k-points, bands at 4 k-points): 46 s on 4 vCPUs (Intel Xeon 6975P-C).", "Our DFT code, r²SCAN DFPT Γ-point phonons, permittivity and Born charges with their ground state (30 atoms, 40 k-points, further k-points of its own for the field's response): 3.5 min on 16 vCPUs (AMD EPYC).", "Our DFT code, r²SCAN DFPT Γ-point phonons with their ground state (30 atoms, 144 k-points): 22 min on 16 vCPUs (AMD EPYC).", "pydefect, finite-size charge corrections, 13 runs: 2 to 4 s each on 4 vCPUs (AMD EPYC), summing to 33 s.", "Its runs, timed or not, include those on the perfect crystal, and any on an element, but not those behind its hull of competing phases."]}}